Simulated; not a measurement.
{"formula": "Ca2Au3ZnGa4", "space_group": "P-4m2", "property": "electric field gradients and quadrupole couplings", "method": {"name": "r²SCAN", "program": "dft", "known_error": "These runs use's own PAW data, which differ from the ground state's."}, "notes": ["The gradients are for atoms at rest. Vzz is the tensor's principal value of largest size. A coupling is the size of eQVzz/h, for the isotope's tabulated quadrupole moment Q (Stone, IAEA, INDC(NDS)-0833, 2021). A site's number counts its element's sites in the structure's order.", "Spin–orbit coupling is left out, which can move the gradients at and beside Au. In our tests it moved some heavy elements' by next to nothing, and Bi's in Bi₂Se₃ by over half."], "caution": "Some of these results are doubtful; see the notes after them.", "values": {"sites": {"Ca": {"Vzz_1e21_V_per_m2": 1.32, "asymmetry": 0.04, "isotope": "43Ca", "quadrupole_coupling_size_MHz": 1.3, "highest_NQR_line_MHz": 0.28}, "Au1": {"Vzz_1e21_V_per_m2": -2.73, "asymmetry": 0.0, "Vzz_axis": "along c", "isotope": "197Au", "quadrupole_coupling_size_MHz": 36.1, "highest_NQR_line_MHz": 18.0}, "Au2": {"Vzz_1e21_V_per_m2": -6.25, "asymmetry": 0.29, "Vzz_axis": "along c (towards a neighbouring Ga)", "isotope": "197Au", "quadrupole_coupling_size_MHz": 82.7, "highest_NQR_line_MHz": 41.9}, "Zn": {"Vzz_1e21_V_per_m2": -1.4, "asymmetry": 0.0, "isotope": "67Zn", "quadrupole_coupling_size_MHz": 4.12, "highest_NQR_line_MHz": 1.24}, "Ga1": {"Vzz_1e21_V_per_m2": -2.67, "asymmetry": 0.0, "isotope": "69Ga", "quadrupole_coupling_size_MHz": 11.0, "highest_NQR_line_MHz": 5.51}, "Ga2": {"Vzz_1e21_V_per_m2": -2.37, "asymmetry": 0.0, "isotope": "69Ga", "quadrupole_coupling_size_MHz": 9.81, "highest_NQR_line_MHz": 4.91}, "Ga3": {"Vzz_1e21_V_per_m2": -1.0, "asymmetry": 0.78, "isotope": "69Ga", "quadrupole_coupling_size_MHz": 4.12, "highest_NQR_line_MHz": 2.26}}}, "structure": {"cell": {"a": 4.256, "c": 10.966}, "sites": [["Ca", "2g", 0, 0.5, 0.2463], ["Au", "1a", 0, 0, 0], ["Au", "2g", 0, 0.5, 0.6375], ["Zn", "1b", 0.5, 0.5, 0], ["Ga", "1c", 0.5, 0.5, 0.5], ["Ga", "1d", 0, 0, 0.5], ["Ga", "2g", 0, 0.5, 0.8671]], "relaxed_in": "r²SCAN", "starting_structure": "a calculated one from the Alexandria database"}, "ground_state": {"method": "r²SCAN", "program": "dft", "energy_above_hull_meV_per_atom": 8, "magnetic_order": "none"}, "notes_on_the_results": {"notes": ["At Au1, a coarser mesh of k-points changes the gradient by 9%.", "By Löwdin's projections in the DFT code, Au1's d orbitals hold 9.60 electrons, and dxy + dx²−y² − (dxz + dyz)/2 − dz² is +0.02, with z along the axis of Vzz; Au2's d orbitals hold 9.56 electrons, and dxy + dx²−y² − (dxz + dyz)/2 − dz² is +0.01, with z along the axis of Vzz. These counts move charge from anions to cations, so they compare only between sites with like neighbours, and to about 0.03 electron. A positive imbalance makes Vzz more positive, but uneven p orbitals, which aren't counted, often outweigh it.", "The gradient at Au1 and Au2 is less sure than the known error says. Those of linear gold(I) were 11 to 38% too small, and those of square-planar gold(III) up to 1.9 mm/s off, most of all where the measured one is near zero.", "At Ca, Zn, Ga1, Ga2 and Ga3, a coarser mesh of k-points may change the gradient by up to a quarter, or by 0.04 × 10²¹ V/m² where it is small."]}, "run_times": {"this_property": ["r²SCAN single point with electric field gradients (10 atoms, 1,960 k-points): 78 s on 4 vCPUs (Intel Xeon).", "r²SCAN single point with electric field gradients on a coarser k-mesh as a check (10 atoms, 968 k-points): 81 s on 4 vCPUs (Intel Xeon).", "r²SCAN single point (10 atoms, 432 k-points): 35 s on 4 vCPUs (AMD EPYC).", "Together these used 13 vCPU-minutes."]}}